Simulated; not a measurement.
{"material": "Hf0.5Zr0.5O2 with Sc on 6.25% of the cation sites and compensating vacancies on 1.56% of the O sites, as a (001) film at -3% biaxial strain", "series": ["Hf0.5Zr0.5O2 with 2 X on cation sites and 1 anion vacancy, in a cell of 32 formula units, as a (001) film at -3% strain: the element X changes", "Hf0.5Zr0.5O2 with 2 Sc on cation sites and 1 anion vacancy, in a cell of 32 formula units, as a (001) film: the strain changes", "Fluorite oxides with 2 Sc on cation sites and 1 anion vacancy, in a cell of 32 formula units, as a (001) film at -3% strain: the host changes"], "method": "Plane-wave PAW DFT in our DFT code, with static nuclei, in a neutral periodic cell of 32 formula units, Hf15Zr15Sc2O63. Structures were searched with the learned potential PET-MAD, which also proposed the steps, and relaxed on r²SCAN+rVV10's forces at the k-point (¼, ¼, ¼). Values in r²SCAN, PBEsol and LDA are each relaxed again in that functional, on its own lattice, and HSE06's are single points on the r²SCAN+rVV10 structures. Energies, gaps and charges are taken on four k-points that include Γ, after a search for lower electronic states, which also tries spin in the main method, and in the others if the gap is narrow. A gap is between the last filled and the first empty level there, a defect's included. The smooth cutoff is centred at 570 eV, or 510 eV in HSE06. The film is a bulk cell with no surfaces, whose plane is held at this strain from the same composition's stress-free polar phase (positive is tensile). It can stretch and shear out of that plane. The polar phase's long axis is a, its polar and spacer layers alternate along b, and its polar axis is c. Space groups are those of the pure oxides. Each phase was tested for a plateau by relaxing its atoms further, towards 0.001 eV/Å, and then its cell if they moved, and any fall of over 0.5 meV per formula unit was kept. The cations are in one fixed quasi-random arrangement. VASP 6.6.1 repeated the r²SCAN+rVV10 points at (¼, ¼, ¼) and 600 eV. Coordinations are Hoppe's effective ones, with their weighted bond lengths. PET-MAD tried each compensating vacancy or guest anion on each site in turn, separately in each stress-free phase. The search for the tetragonal phase leans against forms in which Hf and Zr lose their eighth bond, and of two searches for a sevenfold phase, one that keeps it whole is preferred to one that half collapses. Each rival phase is clamped to the same plane, in the lowest of the orientations that fit it best. The polar phase has the film's named orientation, and is listed again in its own lowest one, which is the fair match for its rivals. Lattices are in the first one's axes. The orientations that are tried follow the pure phase's shape and symmetry, so with dopants or vacancies an untried one can lie lower. The other methods keep the main one's orientations, which needn't be their lowest, as the functionals differ in how far they favour a denser one. A phase that wasn't found may last in an orientation that fits less well. Two cells' levels are lined up by the mean electrostatic potential at their O atoms. There is no vibrational, surface or interface energy.", "known_errors": ["The checks against measurements give mean differences, for r²SCAN+rVV10 unless another method is named. Our marks were set beforehand. A value's is in brackets, and changes between compositions or stresses have to be within 50% of their size, with 80% going the right way.", "The polar phase's lattice constants, against measured ones of HfO2 with Ce, Y or Zr and of ZrO2: 0.6% off on 16 values (mark 1%). This met our marks.", "The HSE06 gap, against a film of Hf0.5Zr0.5O2: 6% too high on 1 value (mark 10%). This met our marks.", "The tetragonal phase's energy over the monoclinic's at 0 K, against the heats of that change in hot HfO2 and ZrO2: 28% too high on 2 values (mark 30%); the change is 98% off. This missed our marks.", "Whether the dopants with which one lab found a high remanent polarisation (Y, La, Sr, Ba, Nd, Sm and Er) favour polar over monoclinic HfO2, at 6.25%, more than those with a low one (Al, Ga, In, Mg, Co and Ni): 42 of 42 pairs go the right way. This met our marks. The order within either group wasn't tested.", "Which way HfO2's phases move with more Y, Sr, Ba, Mg or Ce, against experiment: 5 of 6 go the right way. This met our marks. The wrong one is Mg's.", "Other dopants weren't checked, nor the effects of vacancies or strain.", "VASP's r²SCAN+rVV10 differs by 6% on 23 energies (of 36 meV per formula unit on average).", "In undoped crystals, on 33 energies (of 47 meV per formula unit on average), the differences from the RPA are 6% for r²SCAN+rVV10, 33% for r²SCAN, 13% for PBEsol, 35% for LDA and 50% for HSE06.", "A doped cell's stress-free phases are searched twice, the second time harder. So a lower form may remain.", "Another quasi-random arrangement of the dopants changed 84 energies between phases by 24% on average, and 28 meV per formula unit at most."], "energy_over_the_polar_phase_meV_per_formula_unit": {"monoclinic (P2₁/c)": {"r²SCAN+rVV10": -28.6, "r²SCAN": -44.2, "PBEsol": -42.9, "LDA": -29.9, "HSE06": -50.2, "r²SCAN+rVV10 in VASP": -28.1, "methods_agree_on_the_sign": "yes"}, "antipolar orthorhombic (Pbca)": {"r²SCAN+rVV10": -88.2, "r²SCAN": -82.2, "PBEsol": -81.8, "LDA": -87.2, "HSE06": -83.7, "r²SCAN+rVV10 in VASP": -88.3, "methods_agree_on_the_sign": "yes"}, "tetragonal (P4₂/nmc)": {"r²SCAN+rVV10": -2.1, "r²SCAN": 3.6, "PBEsol": -2.3, "LDA": -19.3, "HSE06": -3.1, "r²SCAN+rVV10 in VASP": -1.8, "methods_agree_on_the_sign": "no"}, "non-polar orthorhombic (Pbcn)": {"r²SCAN+rVV10": 44.2, "r²SCAN": 4.3, "PBEsol": 42.3, "HSE06": -22.7, "r²SCAN+rVV10 in VASP": 50.2, "methods_agree_on_the_sign": "no among these, but there is no value in LDA"}, "best-oriented polar": {"r²SCAN+rVV10": -63.2, "r²SCAN": -60.9, "PBEsol": -59.9, "LDA": -63.0, "HSE06": -64.7, "r²SCAN+rVV10 in VASP": -62.8, "methods_agree_on_the_sign": "yes"}}, "lowest_of_these": {"r²SCAN+rVV10": "antipolar", "r²SCAN": "antipolar", "PBEsol": "antipolar", "LDA": "antipolar", "HSE06": "antipolar", "r²SCAN+rVV10 in VASP": "antipolar"}, "changes": {"from": "Hf0.5Zr0.5O2 with Sc on 6.25% of the cation sites and compensating vacancies on 1.56% of the O sites, as a (001) film at 0% biaxial strain", "the monoclinic (P2₁/c) phase's energy over that of the polar phase in the film's named orientation, in meV per formula unit": {"r²SCAN+rVV10": 4.3, "r²SCAN": 2.3, "PBEsol": 5.6, "LDA": 7.8, "HSE06": 4.4, "r²SCAN+rVV10 in VASP": 5.7, "methods_agree_on_the_sign": "yes"}, "the antipolar orthorhombic (Pbca) phase's energy over that of the polar phase in the film's named orientation, in meV per formula unit": {"r²SCAN+rVV10": -76.0, "r²SCAN": -73.8, "PBEsol": -72.0, "LDA": -75.3, "HSE06": -78.3, "r²SCAN+rVV10 in VASP": -75.4, "methods_agree_on_the_sign": "yes"}, "the tetragonal (P4₂/nmc) phase's energy over that of the polar phase in the film's named orientation, in meV per formula unit": {"r²SCAN+rVV10": -42.5, "r²SCAN": -39.7, "PBEsol": -42.0, "LDA": -49.6, "HSE06": -45.7, "r²SCAN+rVV10 in VASP": -43.3, "methods_agree_on_the_sign": "yes"}, "the best-oriented polar phase's energy over that of the polar phase in the film's named orientation, in meV per formula unit": {"r²SCAN+rVV10": -63.2, "r²SCAN": -60.9, "PBEsol": -59.9, "LDA": -63.0, "HSE06": -64.7, "r²SCAN+rVV10 in VASP": -62.8, "methods_agree_on_the_sign": "yes"}, "the polar phase's gap, in eV": {"r²SCAN+rVV10": -0.02, "r²SCAN": -0.01, "PBEsol": -0.04, "LDA": -0.03, "HSE06": -0.02, "methods_agree_on_the_sign": "too close to tell"}, "the polar phase's last filled and first empty levels, in eV": {"HSE06": [0.11, 0.09]}}, "phases": {"polar orthorhombic (Pca2₁)": {"search": "PET-MAD relaxed 17 starts, of which 17 kept this phase, and r²SCAN+rVV10 refined 1.", "r²SCAN+rVV10": {"a_b_c_A": [5.084, 4.889, 5.179], "angles_deg": [89.8, 89.8, 90.0], "volume_per_cation_site_A3": 32.18, "by_element": {"Sc": {"coordination": 6.2, "bond_A": 2.109, "bader_charge_e": 2.1}, "Hf": {"coordination": 6.7, "bond_A": 2.105, "bader_charge_e": 2.72}, "Zr": {"coordination": 6.7, "bond_A": 2.118, "bader_charge_e": 2.68}, "O": {"coordination": 3.4, "bond_A": 2.109, "bader_charge_e": -1.35}}, "mean_anion_shifts_from_fluorite_A": {"tetragonal_along_a": 0.324, "polar_along_c": 0.291, "antipolar_along_c": 0.291}, "mean_stress_in_the_plane_GPa": -15.3, "rms_shift_from_the_pure_phase_A": 0.09}, "r²SCAN": {"a_b_c_A": [5.099, 4.899, 5.191], "angles_deg": [89.8, 89.8, 90.0]}, "PBEsol": {"a_b_c_A": [5.076, 4.883, 5.174], "angles_deg": [89.8, 89.8, 90.0]}, "LDA": {"a_b_c_A": [5.031, 4.846, 5.136], "angles_deg": [89.8, 89.8, 90.0]}, "gap_eV": {"r²SCAN+rVV10": 3.86, "r²SCAN": 3.94, "PBEsol": 3.45, "LDA": 3.42, "HSE06": 5.01}, "lowest_sites_found": [{"what": "anion vacancy", "bonded_sites": ["Hf", "Sc", "Zr"], "nearest_dopant_A": 2.0}]}, "monoclinic (P2₁/c)": {"search": "PET-MAD relaxed 20 starts, of which 20 kept this phase, and r²SCAN+rVV10 refined 4.", "r²SCAN+rVV10": {"a_b_c_A": [5.084, 4.889, 5.4], "angles_deg": [97.6, 90.0, 90.0], "volume_per_cation_site_A3": 33.25, "by_element": {"Sc": {"coordination": 6.1, "bond_A": 2.101, "bader_charge_e": 2.1}, "Hf": {"coordination": 6.6, "bond_A": 2.097, "bader_charge_e": 2.7}, "Zr": {"coordination": 6.5, "bond_A": 2.109, "bader_charge_e": 2.67}, "O": {"coordination": 3.4, "bond_A": 2.103, "bader_charge_e": -1.35}}, "mean_stress_in_the_plane_GPa": -14.4}, "r²SCAN": {"a_b_c_A": [5.099, 4.899, 5.43], "angles_deg": [97.8, 90.0, 90.0]}, "PBEsol": {"a_b_c_A": [5.076, 4.883, 5.405], "angles_deg": [98.0, 89.9, 90.0]}, "LDA": {"a_b_c_A": [5.031, 4.846, 5.354], "angles_deg": [98.0, 90.0, 90.0]}, "gap_eV": {"r²SCAN+rVV10": 4.02, "r²SCAN": 4.08, "PBEsol": 3.59, "LDA": 3.53, "HSE06": 5.19}, "last_filled_and_first_empty_levels'_shifts_from_the_polar_phase_eV": {"HSE06": [-0.18, 0.0]}, "lowest_sites_found": [{"what": "anion vacancy", "bonded_sites": ["Hf", "Sc", "Zr"], "nearest_dopant_A": 2.0}]}, "antipolar orthorhombic (Pbca)": {"search": "PET-MAD relaxed 17 starts, of which 17 kept this phase, and r²SCAN+rVV10 refined 1.", "r²SCAN+rVV10": {"a_b_c_A": [5.084, 4.889, 5.282], "angles_deg": [90.3, 89.8, 90.0], "volume_per_cation_site_A3": 32.82, "by_element": {"Sc": {"coordination": 6.3, "bond_A": 2.134, "bader_charge_e": 2.11}, "Hf": {"coordination": 6.8, "bond_A": 2.124, "bader_charge_e": 2.72}, "Zr": {"coordination": 6.7, "bond_A": 2.136, "bader_charge_e": 2.68}, "O": {"coordination": 3.4, "bond_A": 2.128, "bader_charge_e": -1.35}}, "mean_stress_in_the_plane_GPa": -4.3}, "r²SCAN": {"a_b_c_A": [5.099, 4.899, 5.292], "angles_deg": [90.3, 89.8, 90.0]}, "PBEsol": {"a_b_c_A": [5.076, 4.883, 5.276], "angles_deg": [90.3, 89.8, 90.0]}, "LDA": {"a_b_c_A": [5.031, 4.846, 5.236], "angles_deg": [90.3, 89.8, 90.0]}, "gap_eV": {"r²SCAN+rVV10": 3.97, "r²SCAN": 4.06, "PBEsol": 3.59, "LDA": 3.53, "HSE06": 5.13}, "last_filled_and_first_empty_levels'_shifts_from_the_polar_phase_eV": {"HSE06": [-0.23, -0.11]}, "lowest_sites_found": [{"what": "anion vacancy", "bonded_sites": ["Hf", "Sc", "Zr"], "nearest_dopant_A": 2.0}]}, "tetragonal (P4₂/nmc)": {"search": "PET-MAD relaxed 17 starts, of which 17 kept this phase, and r²SCAN+rVV10 refined 1.", "r²SCAN+rVV10": {"a_b_c_A": [5.084, 4.889, 5.208], "volume_per_cation_site_A3": 32.36, "by_element": {"Sc": {"coordination": 6.4, "bond_A": 2.135, "bader_charge_e": 2.12}, "Hf": {"coordination": 6.6, "bond_A": 2.121, "bader_charge_e": 2.73}, "Zr": {"coordination": 6.8, "bond_A": 2.143, "bader_charge_e": 2.69}, "O": {"coordination": 3.4, "bond_A": 2.132, "bader_charge_e": -1.36}}, "mean_stress_in_the_plane_GPa": -9.2, "rms_shift_from_the_pure_phase_A": 0.09, "share_of_Hf_and_Zr_with_eight_bonds_of_those_that_vacancies_allow": 1}, "r²SCAN": {"a_b_c_A": [5.099, 4.899, 5.233]}, "PBEsol": {"a_b_c_A": [5.076, 4.883, 5.194]}, "LDA": {"a_b_c_A": [5.031, 4.846, 5.129]}, "gap_eV": {"r²SCAN+rVV10": 4.37, "r²SCAN": 4.4, "PBEsol": 3.92, "LDA": 3.93, "HSE06": 5.52}, "last_filled_and_first_empty_levels'_shifts_from_the_polar_phase_eV": {"HSE06": [-0.08, 0.43]}, "lowest_sites_found": [{"what": "anion vacancy", "bonded_sites": ["Hf", "Hf", "Sc", "Zr"], "nearest_dopant_A": 2.0}]}, "non-polar orthorhombic (Pbcn)": {"search": "PET-MAD relaxed 18 starts, of which 17 kept this phase, and r²SCAN+rVV10 refined 1.", "r²SCAN+rVV10": {"a_b_c_A": [5.084, 4.889, 5.767], "angles_deg": [89.8, 90.0, 90.0], "volume_per_cation_site_A3": 35.83, "by_element": {"Sc": {"coordination": 5.4, "bond_A": 2.061, "bader_charge_e": 2.11}, "Hf": {"coordination": 5.7, "bond_A": 2.06, "bader_charge_e": 2.72}, "Zr": {"coordination": 5.7, "bond_A": 2.081, "bader_charge_e": 2.69}, "O": {"coordination": 2.9, "bond_A": 2.07, "bader_charge_e": -1.36}}, "mean_stress_in_the_plane_GPa": -7.0}, "r²SCAN": {"a_b_c_A": [5.099, 4.899, 5.811], "angles_deg": [89.8, 90.0, 90.0]}, "PBEsol": {"a_b_c_A": [5.076, 4.883, 5.78], "angles_deg": [89.8, 89.9, 90.0]}, "gap_eV": {"r²SCAN+rVV10": 4.08, "r²SCAN": 4.17, "PBEsol": 3.8, "HSE06": 5.25}, "last_filled_and_first_empty_levels'_shifts_from_the_polar_phase_eV": {"HSE06": [-0.43, -0.19]}, "lowest_sites_found": [{"what": "anion vacancy", "bonded_sites": ["Hf", "Hf", "Sc"], "nearest_dopant_A": 2.0}]}, "best-oriented polar": {"search": "PET-MAD relaxed 18 starts, of which 18 kept this phase, and r²SCAN+rVV10 refined 1.", "r²SCAN+rVV10": {"a_b_c_A": [5.084, 4.889, 5.303], "angles_deg": [90.3, 89.8, 90.0], "volume_per_cation_site_A3": 32.95, "by_element": {"Sc": {"coordination": 6.2, "bond_A": 2.127, "bader_charge_e": 2.11}, "Hf": {"coordination": 6.7, "bond_A": 2.12, "bader_charge_e": 2.72}, "Zr": {"coordination": 6.7, "bond_A": 2.132, "bader_charge_e": 2.68}, "O": {"coordination": 3.4, "bond_A": 2.124, "bader_charge_e": -1.35}}, "mean_stress_in_the_plane_GPa": -5.5}, "r²SCAN": {"a_b_c_A": [5.099, 4.899, 5.317], "angles_deg": [90.3, 89.8, 90.0]}, "PBEsol": {"a_b_c_A": [5.076, 4.883, 5.296], "angles_deg": [90.3, 89.8, 90.0]}, "LDA": {"a_b_c_A": [5.031, 4.846, 5.252], "angles_deg": [90.3, 89.8, 90.0]}, "gap_eV": {"r²SCAN+rVV10": 3.9, "r²SCAN": 3.98, "PBEsol": 3.52, "LDA": 3.46, "HSE06": 5.06}, "last_filled_and_first_empty_levels'_shifts_from_the_polar_phase_eV": {"HSE06": [-0.17, -0.12]}}}, "r²SCAN+rVV10_structure_of_the_polar_phase": {"cell_A": [[10.167, 0.0, 0.0], [0.0, 9.777, 0.0], [0.039, 0.032, 10.358]], "fractional_positions": {"Sc": "0.0156 0.0065 0.0015; 0.2265 0.5273 0.2596", "Hf": "0.0179 0.0110 0.4971; 0.9819 0.2379 0.7483; 0.0168 0.5104 0.5011; 0.9823 0.7414 0.2494; 0.2660 0.2421 0.5005; 0.2665 0.7411 0.5004; 0.4997 0.2352 0.2614; 0.4840 0.2396 0.7511; 0.5133 0.5100 0.9985; 0.5153 0.5121 0.4982; 0.4808 0.7377 0.2481; 0.7333 0.0110 0.7525; 0.7695 0.2375 0.9984; 0.7702 0.2402 0.5012; 0.7678 0.7394 0.9984", "Zr": "0.9871 0.2403 0.2451; 0.0186 0.5094 0.0007; 0.9820 0.7424 0.7522; 0.2339 0.0119 0.2499; 0.2307 0.0075 0.7475; 0.2565 0.2348 0.9852; 0.2327 0.5100 0.7463; 0.2637 0.7405 0.9984; 0.5149 0.0104 0.0056; 0.5163 0.0066 0.5032; 0.4842 0.7395 0.7504; 0.7400 0.0069 0.2499; 0.7315 0.5108 0.2488; 0.7332 0.5085 0.7505; 0.7673 0.7400 0.5005", "O": "0.1339 0.1453 0.1215; 0.1230 0.1528 0.3737; 0.1278 0.1495 0.6216; 0.1184 0.1471 0.8684; 0.0948 0.4002 0.1734; 0.1852 0.4159 0.4372; 0.0621 0.4126 0.6818; 0.1861 0.4127 0.9270; 0.1244 0.6544 0.1261; 0.1187 0.6530 0.3763; 0.1294 0.6493 0.6239; 0.1189 0.6455 0.8744; 0.0627 0.9169 0.1947; 0.1892 0.9172 0.4360; 0.0622 0.9131 0.6775; 0.1841 0.9111 0.9284; 0.3788 0.1394 0.1310; 0.3734 0.1047 0.3763; 0.3802 0.1045 0.6255; 0.3695 0.0987 0.8751; 0.4293 0.3438 0.4206; 0.3142 0.3355 0.6817; 0.4306 0.3382 0.9322; 0.3745 0.5962 0.1257; 0.3703 0.6069 0.3759; 0.3800 0.6020 0.6228; 0.3696 0.6024 0.8737; 0.3184 0.8440 0.1759; 0.4364 0.8375 0.4308; 0.3144 0.8358 0.6808; 0.4372 0.8371 0.9353; 0.6360 0.1486 0.1287; 0.6259 0.1457 0.3798; 0.6310 0.1496 0.6276; 0.6179 0.1486 0.8781; 0.5516 0.4115 0.1820; 0.6804 0.4085 0.4289; 0.5622 0.4120 0.6799; 0.6827 0.4108 0.9349; 0.6260 0.6482 0.1243; 0.6188 0.6486 0.3740; 0.6288 0.6465 0.6239; 0.6202 0.6479 0.8756; 0.5603 0.9190 0.1905; 0.6881 0.9137 0.4367; 0.5625 0.9151 0.6866; 0.6834 0.9148 0.9377; 0.8819 0.1033 0.1242; 0.8731 0.1036 0.3748; 0.8795 0.0999 0.6235; 0.8678 0.1038 0.8723; 0.8190 0.3417 0.1793; 0.9347 0.3398 0.4303; 0.8136 0.3363 0.6805; 0.9365 0.3371 0.9307; 0.8794 0.6001 0.1254; 0.8696 0.6007 0.3741; 0.8799 0.6020 0.6256; 0.8687 0.5998 0.8760; 0.8108 0.8323 0.1823; 0.9362 0.8377 0.4329; 0.8103 0.8362 0.6868; 0.9332 0.8357 0.9335"}}, "notes_on_the_results": {"doubts": ["In LDA, the Pbcn phase relaxed to a structure nearer to the polar phase. It ended 0.09 Å rms from the pure polar phase, with 0 atoms over 0.7 Å from its sites, and 6% of the way to the monoclinic phase."]}, "run_times": ["one phase's search with PET-MAD, and its r²SCAN+rVV10 relaxations in our DFT code, 5 runs (95 atoms): 687 to 1,662 s each on 4 vCPUs (AMD EPYC).", "one phase's search with PET-MAD, and its r²SCAN+rVV10 relaxations in our DFT code, 5 runs (95 atoms): 828 to 2,273 s each on 8 vCPUs (AMD EPYC).", "tighter r²SCAN+rVV10 relaxations of the phases in our DFT code, 7 runs (95 atoms): 63 to 318 s each on 8 vCPUs (AMD EPYC, Intel Xeon).", "one phase's r²SCAN+rVV10 relaxations in our DFT code as a clamped film, with starts and steps from PET-MAD, 6 runs (95 atoms): 136 to 591 s each on 8 vCPUs (AMD EPYC, Intel Xeon).", "r²SCAN+rVV10 single points in our DFT code, with a search for lower electronic states and Bader charges (95 atoms): 3,181 s on 8 vCPUs (Intel Xeon).", "the phases, bands and saddle relaxed again in r²SCAN, in our DFT code, with steps from PET-MAD (95 atoms): 1,843 s on 8 vCPUs (AMD EPYC).", "tighter r²SCAN relaxations of the phases in our DFT code (95 atoms): 354 s on 8 vCPUs (Intel Xeon).", "r²SCAN single points in our DFT code, with a search for lower electronic states (95 atoms): 5,537 s on 8 vCPUs (Intel Xeon).", "the phases, bands and saddle relaxed again in PBEsol, in our DFT code, with steps from PET-MAD (95 atoms): 2,320 s on 8 vCPUs (Intel Xeon).", "tighter PBEsol relaxations of the phases in our DFT code (95 atoms): 437 s on 8 vCPUs (Intel Xeon).", "PBEsol single points in our DFT code, with a search for lower electronic states (95 atoms): 294 s on 8 vCPUs (Intel Xeon).", "the phases, bands and saddle relaxed again in LDA, in our DFT code, with steps from PET-MAD (95 atoms): 1,324 s on 8 vCPUs (AMD EPYC).", "tighter LDA relaxations of the phases in our DFT code (95 atoms): 772 s on 8 vCPUs (Intel Xeon).", "LDA single points in our DFT code, with a search for lower electronic states (95 atoms): 772 s on 8 vCPUs (Intel Xeon).", "HSE06 single points in our DFT code, with a search for lower electronic states (95 atoms): 4,689 s on 16 vCPUs (Intel Xeon)."]}